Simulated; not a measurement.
{"formula": "Rh2Pt8Sn", "space_group": "C2/m", "property": "magnetic ground state among collinear orders", "method": {"name": "r²SCAN", "program": "dft", "known_error": "On metals with no moment on V to Ni or in an f shell in our tests, it told rightly whether a magnet has a net moment or is an antiferromagnet in 4 of 7, gave moments to 7 of 18 that have no magnetic order, and made weak magnets' moments several times too large. Its competing phases and elements may have used any of our builds. Put on one zero, their energies agreed within 0.13 meV per atom in nine of ten, but about one magnetic run in fifty ended in another state."}, "notes": ["The moments are spins alone, and a site's is that within a sphere whose radius is about 0.4 of its atom's shortest bond.", "A label such as Pt1 counts that element's sites, in the structure's order.", "The values with spin–orbit coupling rest on a further run, with no atom moved and the spins started along c. All the others leave it out.", "The magnetic orders were compared without spin–orbit coupling, which is strong on Rh, and can change which is lowest.", "r²SCAN can give a metal moments that are too large, or that the real one lacks, and can choose the wrong order."], "caution": "Some of these results are doubtful; see the notes after them.", "structure": {"cell": {"a": 14.255, "b": 3.944, "c": 6.255, "beta": 105.17}, "sites": [["Rh", "4i", 0.275, 0, 0.3677], ["Pt", "4i", 0.0942, 0, 0.4532], ["Pt", "4i", 0.1835, 0, 0.9144], ["Pt", "4i", 0.3611, 0, 0.8107], ["Pt", "4i", 0.4523, 0, 0.275], ["Sn", "2a", 0, 0, 0]], "relaxed_in": "r²SCAN", "starting_structure": "a calculated one from the Alexandria database"}, "values": {"magnetic_order": "ferromagnetic", "kind_of_order_is_decided_in_this_method": true, "net_moment_μB_per_formula_unit": 3.25, "magnetisation_T": 0.22, "site_moments_μB": {"Rh": 0.83, "Pt1": 0.28, "Pt2": 0.2, "Pt3": 0.23, "Pt4": 0.15}, "spin_polarisation_at_fermi_level_percent": -9, "with_spin_orbit": {"sizes_of_spin_moments_μB": {"Rh": 0.6, "Pt": 0.14}, "net_spin_moment_μB_per_formula_unit": 2.22}, "without_it_on_the_same_k_points": {"sizes_of_spin_moments_μB": {"Rh": 0.81, "Pt": {"from": 0.14, "to": 0.27}}, "net_spin_moment_μB_per_formula_unit": 3.13}, "list_of_orders": [{"order": "parallel spins", "energy_meV_per_magnetic_atom": 0}, {"order": "spins opposed in none of the Rh–Rh pairs at 4.88 Å and all at 6.19 Å", "energy_meV_per_magnetic_atom": 5.0}, {"order": "spins opposed in all of the Rh–Rh pairs at 4.88 Å and none at 6.19 Å (0.7 μB on Rh)", "energy_meV_per_magnetic_atom": 19.5}, {"order": "no moments", "energy_meV_per_magnetic_atom": 23}]}, "ground_state": {"method": "r²SCAN", "program": "dft", "energy_above_hull_meV_per_atom": 37}, "notes_on_the_results": {"notes": ["By their coarse meshes of k-points, the list's energies can be several meV off.", "The polarisation is averaged over about 0.1 eV, and is negative since it favours the minority spin.", "This is the lowest state found from 14 collinear starts. The list's distances and energies, per Rh, are from rougher runs with fewer k-points, on the structure relaxed from parallel spins. With the two compared states relaxed and with the full k-points, the best other state lies 6.6 meV per Rh higher. The list leaves out further states, from +24 up."]}}